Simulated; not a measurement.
{"series": "an adatom's exchange into the top layer, as the crystal changes (dopant: C; face: (001)-2×1; cover: none; strain: that of growth on Si)", "what_changes": "the crystal", "about": "These values are gathered from the members' own records, and the series may have further members that aren't given here. A pair of members is compared in the methods that have both. The methods disagree on it if two put it in opposite orders, each by more than any stated margin, and it's otherwise too close to tell if one is within that margin. Signs are counted likewise. A percentage is null where the mean size is within the margin. Agreement between methods doesn't show that they're right.", "quantities": [{"quantity": "the barrier from the lowest earlier minimum on the surface to the saddle, in eV", "methods_and_checks": ["Plane-wave PAW DFT on slabs in the DFT code, with no zero-point terms. A learned potential proposed the structures, r²SCAN+rVV10 converged them, and any other method is a single point on those. This sort of step hasn't been checked against measurements. Where 17 of our saddles' energies from the gas were set against experiments, mostly for small molecules on silicon and metals, r²SCAN+rVV10 was off by 0.38 eV on average (70% of their mean size), and too low in 16. On the same structures the error was 0.30 eV (55%) in rev-vdW-DF2, 0.28 eV (51%) in RPBE. RPBE has no dispersion term, so can put a state that dispersion binds, as it does a large adsorbed molecule, far too high. The methods' agreement is therefore also counted without it."], "members": [{"member": "Si", "note": "Its own record lists a doubt. ", "r²SCAN+rVV10": 1.02, "HSE06-D3(BJ)": 0.95, "rev-vdW-DF2": 0.88, "RPBE": 0.87}, {"member": "Si₀.₅Ge₀.₅", "note": "Its own record lists a doubt. ", "r²SCAN+rVV10": 1.08, "HSE06-D3(BJ)": 1.01, "rev-vdW-DF2": 0.94, "RPBE": 0.95}, {"member": "Si₀.₇₅Ge₀.₂₅", "r²SCAN+rVV10": 1.05, "HSE06-D3(BJ)": 0.97, "rev-vdW-DF2": 0.91, "RPBE": 0.92}], "agreement": {"margin": 0.03, "all methods but RPBE": {"on_each_member's_sign": {"agree": 3, "disagree": 0}, "on_each_pair's_order": {"agree": 1, "disagree": 0, "too_close_to_tell": 2}}, "all methods": {"on_each_member's_sign": {"agree": 3, "disagree": 0}, "on_each_pair's_order": {"agree": 1, "disagree": 0, "too_close_to_tell": 2}}, "HSE06-D3(BJ) against r²SCAN+rVV10": {"on_each_member's_sign": {"agree": 3, "disagree": 0}, "on_each_pair's_order": {"agree": 1, "disagree": 0, "too_close_to_tell": 2}, "mean_difference": -0.0733, "mean_absolute_difference_as_percent_of_the_mean_size": 7.0, "mean_absolute_difference_in_changes_between_members_as_percent_of_their_mean_size": 16.7}, "rev-vdW-DF2 against r²SCAN+rVV10": {"on_each_member's_sign": {"agree": 3, "disagree": 0}, "on_each_pair's_order": {"agree": 1, "disagree": 0, "too_close_to_tell": 2}, "mean_difference": -0.14, "mean_absolute_difference_as_percent_of_the_mean_size": 13.3, "mean_absolute_difference_in_changes_between_members_as_percent_of_their_mean_size": 0.0}, "RPBE against r²SCAN+rVV10": {"on_each_member's_sign": {"agree": 3, "disagree": 0}, "on_each_pair's_order": {"agree": 1, "disagree": 0, "too_close_to_tell": 2}, "mean_difference": -0.137, "mean_absolute_difference_as_percent_of_the_mean_size": 13.0, "mean_absolute_difference_in_changes_between_members_as_percent_of_their_mean_size": 33.3}}}, {"quantity": "the largest rise on the whole way from the reactants to the products, any desorption included, in eV", "methods_and_checks": ["Plane-wave PAW DFT on slabs in the DFT code, with no zero-point terms. A learned potential proposed the structures, r²SCAN+rVV10 converged them, and any other method is a single point on those. This sort of step hasn't been checked against measurements. Where 17 of our saddles' energies from the gas were set against experiments, mostly for small molecules on silicon and metals, r²SCAN+rVV10 was off by 0.38 eV on average (70% of their mean size), and too low in 16. On the same structures the error was 0.30 eV (55%) in rev-vdW-DF2, 0.28 eV (51%) in RPBE. RPBE has no dispersion term, so can put a state that dispersion binds, as it does a large adsorbed molecule, far too high. The methods' agreement is therefore also counted without it."], "members": [{"member": "Si", "note": "Its own record lists a doubt. ", "r²SCAN+rVV10": 1.02, "HSE06-D3(BJ)": 0.95, "rev-vdW-DF2": 0.88, "RPBE": 0.87}, {"member": "Si₀.₅Ge₀.₅", "note": "Its own record lists a doubt. ", "r²SCAN+rVV10": 1.08, "HSE06-D3(BJ)": 1.01, "rev-vdW-DF2": 0.94, "RPBE": 0.95}, {"member": "Si₀.₇₅Ge₀.₂₅", "r²SCAN+rVV10": 1.05, "HSE06-D3(BJ)": 0.97, "rev-vdW-DF2": 0.91, "RPBE": 0.92}], "agreement": {"margin": 0.03, "all methods but RPBE": {"on_each_member's_sign": {"agree": 3, "disagree": 0}, "on_each_pair's_order": {"agree": 1, "disagree": 0, "too_close_to_tell": 2}}, "all methods": {"on_each_member's_sign": {"agree": 3, "disagree": 0}, "on_each_pair's_order": {"agree": 1, "disagree": 0, "too_close_to_tell": 2}}, "HSE06-D3(BJ) against r²SCAN+rVV10": {"on_each_member's_sign": {"agree": 3, "disagree": 0}, "on_each_pair's_order": {"agree": 1, "disagree": 0, "too_close_to_tell": 2}, "mean_difference": -0.0733, "mean_absolute_difference_as_percent_of_the_mean_size": 7.0, "mean_absolute_difference_in_changes_between_members_as_percent_of_their_mean_size": 16.7}, "rev-vdW-DF2 against r²SCAN+rVV10": {"on_each_member's_sign": {"agree": 3, "disagree": 0}, "on_each_pair's_order": {"agree": 1, "disagree": 0, "too_close_to_tell": 2}, "mean_difference": -0.14, "mean_absolute_difference_as_percent_of_the_mean_size": 13.3, "mean_absolute_difference_in_changes_between_members_as_percent_of_their_mean_size": 0.0}, "RPBE against r²SCAN+rVV10": {"on_each_member's_sign": {"agree": 3, "disagree": 0}, "on_each_pair's_order": {"agree": 1, "disagree": 0, "too_close_to_tell": 2}, "mean_difference": -0.137, "mean_absolute_difference_as_percent_of_the_mean_size": 13.0, "mean_absolute_difference_in_changes_between_members_as_percent_of_their_mean_size": 33.3}}}, {"quantity": "the reaction energy, in eV", "methods_and_checks": ["Plane-wave PAW DFT on slabs in the DFT code, with no zero-point terms. A learned potential proposed the structures, r²SCAN+rVV10 converged them, and any other method is a single point on those. This sort of step hasn't been checked against measurements. Where 17 of our saddles' energies from the gas were set against experiments, mostly for small molecules on silicon and metals, r²SCAN+rVV10 was off by 0.38 eV on average (70% of their mean size), and too low in 16. On the same structures the error was 0.30 eV (55%) in rev-vdW-DF2, 0.28 eV (51%) in RPBE. RPBE has no dispersion term, so can put a state that dispersion binds, as it does a large adsorbed molecule, far too high. The methods' agreement is therefore also counted without it."], "members": [{"member": "Si", "note": "Its own record lists a doubt. ", "r²SCAN+rVV10": -0.66, "HSE06-D3(BJ)": -0.67, "rev-vdW-DF2": -0.64, "RPBE": -0.62}, {"member": "Si₀.₅Ge₀.₅", "note": "Its own record lists a doubt. ", "r²SCAN+rVV10": -0.23, "HSE06-D3(BJ)": -0.38, "rev-vdW-DF2": -0.39, "RPBE": -0.37}, {"member": "Si₀.₇₅Ge₀.₂₅", "r²SCAN+rVV10": -0.12, "HSE06-D3(BJ)": -0.29, "rev-vdW-DF2": -0.27, "RPBE": -0.23}], "agreement": {"margin": 0.03, "all methods but RPBE": {"on_each_member's_sign": {"agree": 3, "disagree": 0}, "on_each_pair's_order": {"agree": 3, "disagree": 0}}, "all methods": {"on_each_member's_sign": {"agree": 3, "disagree": 0}, "on_each_pair's_order": {"agree": 3, "disagree": 0}}, "HSE06-D3(BJ) against r²SCAN+rVV10": {"on_each_member's_sign": {"agree": 3, "disagree": 0}, "on_each_pair's_order": {"agree": 3, "disagree": 0}, "mean_difference": -0.11, "mean_absolute_difference_as_percent_of_the_mean_size": 32.7, "mean_absolute_difference_in_changes_between_members_as_percent_of_their_mean_size": 29.6}, "rev-vdW-DF2 against r²SCAN+rVV10": {"on_each_member's_sign": {"agree": 3, "disagree": 0}, "on_each_pair's_order": {"agree": 3, "disagree": 0}, "mean_difference": -0.0967, "mean_absolute_difference_as_percent_of_the_mean_size": 32.7, "mean_absolute_difference_in_changes_between_members_as_percent_of_their_mean_size": 33.3}, "RPBE against r²SCAN+rVV10": {"on_each_member's_sign": {"agree": 3, "disagree": 0}, "on_each_pair's_order": {"agree": 3, "disagree": 0}, "mean_difference": -0.07, "mean_absolute_difference_as_percent_of_the_mean_size": 28.7, "mean_absolute_difference_in_changes_between_members_as_percent_of_their_mean_size": 33.3}}}]}